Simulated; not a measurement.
{"formula": "Al8SbAs7", "space_group": "F-43m", "property": "a dopant's or impurity's charge states, levels and formation energy", "of": {"defect": "Li on Al's site", "site": ["Al", "16e", 0.6246, 0.6246, 0.6246]}, "series": ["Guests on Al's site in Al8SbAs7 (F-43m)", "Li on Al's site in different crystals"], "results": {"r²SCAN": {"method": {"name": "r²SCAN supercell at one k-point, searched from several starting structures in PBEsol, corrected for its size, and set against HSE06's band edges, with the energies of the states that are stable or nearly so from a larger supercell of 128 atoms at four k-points", "program": "VASP 6.6.1 for the supercells and the alignment of the band edges, and our DFT code for the host's permittivities, gap in HSE06 and competing phases, with our own scripts for the search, the relaxations and the size correction", "known_error": "As it's run here, against 16 measured levels of s and p elements on a site (12 in Si or Ge), this method was 0.09 eV off on average, or 7% of the gap (34% at worst), where guessing mid-gap is 31% off. That passed our mark. It gave no value for 2 more. The tests of the method as it's run here weren't blind: the calculation, and our rules for which values count, were refined after results on those cases had been seen, though nothing was fitted to them. Formation energies were checked only for 8 interstitial 3d metals in Si, and were 0.43 eV (16%) from measured ones on average, and mostly too low.", "formation_energies": "They are VASP's, all raised by 0.01 eV, which is our DFT code's difference from it on single points at a charge of −2, each with its own elements. That is because VASP's PAW files here are lighter."}, "values": {"host_band_gap_in_HSE06_eV": 1.65, "stable_charges": [-1, -2], "further_charges_may_be_stable": true, "transition_levels": [{"charges": "-1/-2", "above_valence_band_eV": null, "below_conduction_band_eV": null}], "formation_energy_with_fermi_level_at_valence_band_top_eV": {"-1": null, "-2": 3.46}, "formation_energy_with_fermi_level_in_mid_gap_eV": 1.81, "growth_for_these_energies": {"favours_the_defect": "most", "chemical_potentials_from_elements_at_0_K_eV": {"Li": -1.02, "Al": -0.54}, "in_equilibrium_with": ["the phases into which the crystal would decompose, in its place", "elemental Sb", "solid AlSb from the Materials Project", "solid Li₃AlSb₂ from our own calculations"]}}, "bader_charges": {"method": "Bader's partition of r²SCAN's density in our DFT code, on VASP's structures and spins, in units of e. They are usually much smaller than formal charges.", "by_the_cell's_charge": {"−2": {"guest": 0.86, "atom_that_it_replaces": 2.09, "nearest_neighbours": [{"element": "As", "count": 4, "mean_charge": -2.07, "in_the_perfect_crystal": -2.09}]}}}, "second_code": {"method": "Our DFT code repeated the stable states in r²SCAN as single points on VASP's structures and spins, with its own PAW files and its own energies of the elements. It then searched each for a lower electronic state, with the spin free and the atoms held. The structures, the band edges, any change in a larger supercell and any hydrogen-like estimate are taken from the first calculation, so those aren't checked.", "formation_energy_from_the_elements_in_mid_gap": {"VASP_eV": 1.32, "dft_eV": 1.33, "difference_as_percent": 0.5}, "search_by_charge": {"−2": "It found no state more than 0.05 eV lower."}}}, "HSE06": {"method": {"name": "HSE06 supercell at one k-point, with the atoms relaxed from where r²SCAN left them after a search in PBEsol, and corrected for its size, with r²SCAN's changes of energy in a larger supercell of 128 atoms at four k-points", "program": "Our DFT code, after the semilocal runs in VASP 6.6.1, with our own scripts for the search, the relaxations and the size correction", "known_error": "As it's run here, against 18 measured levels of s and p elements on a site (13 in Si or Ge), this method was 0.08 eV off on average, or 9% of the gap (36% at worst), and mostly too high, where guessing mid-gap is 32% off. That passed our mark. The tests of the method as it's run here weren't blind: the calculation, and our rules for which values count, were refined after results on those cases had been seen, though nothing was fitted to them."}, "values": {"host_band_gap_eV": 1.66, "stable_charges": [0, -1, -2], "further_charges_may_be_stable": true, "transition_levels": [{"charges": "0/-1", "above_valence_band_eV": null, "below_conduction_band_eV": null}, {"charges": "-1/-2", "above_valence_band_eV": 0.42, "below_conduction_band_eV": 1.24, "doubt": "Its hole may be widely spread, which in so small a cell makes it too deep"}]}}, "DD-RSH-CAM": {"method": {"name": "DD-RSH-CAM supercell at one k-point, with the atoms relaxed from where r²SCAN left them after a search in PBEsol, and corrected for its size, with r²SCAN's changes of energy in a larger supercell of 128 atoms at four k-points", "program": "Our DFT code, after the semilocal runs in VASP 6.6.1, with our own scripts for the search, the relaxations and the size correction", "known_error": "As it's run here, against 16 measured levels of s and p elements on a site (13 in Si or Ge), this method was 0.10 eV off on average, or 10% of the gap (42% at worst), and mostly too high, where guessing mid-gap is 31% off. That passed our mark. It gave no value for 2 more. The tests of the method as it's run here weren't blind: the calculation, and our rules for which values count, were refined after results on those cases had been seen, though nothing was fitted to them."}, "values": {"host_band_gap_eV": 1.78, "stable_charges": null, "transition_levels": [{"charges": "0/-1", "above_valence_band_eV": null, "below_conduction_band_eV": null}, {"charges": "-1/-2", "above_valence_band_eV": null, "below_conduction_band_eV": null}]}}}, "agreement": "The functionals r²SCAN and HSE06 agree that this defect can turn negative (an acceptor level), but not on its charges: in r²SCAN it is stable at a charge of −1 and −2; in HSE06 at 0, −1 and −2. A level counts here however deep it is, and needn't dope the crystal. In r²SCAN a state at a disputed charge isn't counted, so that difference may not be real. Further charges may be stable in each. The defect has no settled list of charges in DD-RSH-CAM. No level has a value in two of them. Levels that aren't settled in r²SCAN, HSE06 and DD-RSH-CAM are left out of this comparison, and may differ more. These results aren't independent: the hybrids start from r²SCAN's structures and spins, or from each other's, and try no other charge, and r²SCAN takes HSE06's band edges.", "formation_energy_from_the_elements_in_mid_gap": {"about": "The guest comes from its element at 0 K, and any atom that it replaces returns to its own, so no compound limits their chemical potentials. The Fermi level is in the middle of HSE06's gap, and each method has its own lowest charge there. The elements have r²SCAN's structures and magnetic orders in each method, but for weak moments and moves worth under 0.05 eV, and any change that r²SCAN found in a larger supercell is added in each. Unless it's noted otherwise, the r²SCAN and rev-vdW-DF2 values are VASP's, shifted by our DFT code's difference from it on single points in r²SCAN. The HSE06 value comes from the same code and supercells as its levels, with no dispersion forces. The rev-vdW-DF2 value comes from single points in VASP on r²SCAN's structures and spins, at each charge within 0.5 eV of the lowest in r²SCAN. HSE06's and rev-vdW-DF2's formation energies haven't been checked against measurements.", "r²SCAN": {"program": "VASP, shifted towards our DFT code", "charge": -2, "energy_eV": 1.33}, "HSE06": {"program": "our DFT code", "charge": -2, "energy_eV": 1.39, "by_charge_with_fermi_level_at_valence_band_top_eV": {"−1": 2.63, "−2": 3.05}}, "rev-vdW-DF2": {"program": "VASP, shifted towards our DFT code", "charge": -2, "energy_eV": 1.21}, "agreement": {"on_the_sign": "they agree", "spread_eV": 0.18, "spread_as_percent_of_the_mean_size": 14}}, "explaining_quantities": {"about": "These are for the first supercell, and the charges that came out stable, except those whose energy is only an estimate. Each functional relaxes from the last one's structure, and stops once it's predicted to gain under 8 meV more (16 in r²SCAN, after its first step), so distances may be a few hundredths of an Å off its own minimum, or still the last one's. One k-point can split bonds that should be equal, by as much as 6% for a soft centre in a narrow gap, and so a splitting of that size doesn't show a real distortion. A guest's move off its site may be false too. Orbitals are Kohn–Sham ones at the supercell's one k-point, which misses the band edges, and count from that functional's own valence-band top with no correction for the cell's charge, so they aren't transition levels. The nearest atoms needn't all be bonded.", "host_band_edges_on_r²SCAN's_structure_with_the_mean_potentials_aligned": {"r²SCAN": {"valence_band_top_eV": 0.0, "conduction_band_bottom_eV": 1.37}, "HSE06": {"valence_band_top_eV": -0.25, "conduction_band_bottom_eV": 1.4}}, "host_static_permittivity_in_r²SCAN_principal_values": [10.5, 10.5, 10.5], "r²SCAN": {"moments_and_shares": "within VASP's atomic spheres", "nearest_atoms_of_the_replaced_atom_Å": {"As": [2.48, 2.48, 2.48, 2.49]}, "by_charge": {"-2": {"nearest_atoms_Å": {"As": [2.48, 2.48, 2.49, 2.51]}, "guest_off_its_site_Å": 0.04, "largest_move_of_a_host_atom_Å": 0.07, "the_cell's_moment_μB": 0, "highest_filled_orbital": {"eV": 0.0, "percent_on_the_guest": 2}, "lowest_empty_orbital": {"eV": 1.92, "percent_on_the_guest": 0}}}}, "HSE06": {"moments_and_shares": "Hirshfeld's and Voronoi's, in our DFT code", "nearest_atoms_of_the_replaced_atom_Å": {"As": [2.48, 2.49, 2.49, 2.49]}, "by_charge": {"-1": {"nearest_atoms_Å": {"As": [2.48, 2.49, 2.5, 2.54]}, "guest_off_its_site_Å": 0.05, "largest_move_of_a_host_atom_Å": 0.08, "the_cell's_moment_μB": 1, "moment_on_the_guest_μB": 0.02, "highest_filled_orbital": {"eV": -0.05, "percent_on_the_guest": 2}, "lowest_empty_orbital": {"eV": 0.24, "percent_on_the_guest": 4}}, "-2": {"nearest_atoms_Å": {"As": [2.48, 2.48, 2.49, 2.51]}, "guest_off_its_site_Å": 0.04, "largest_move_of_a_host_atom_Å": 0.07, "the_cell's_moment_μB": 0, "highest_filled_orbital": {"eV": -0.03, "percent_on_the_guest": 2}, "lowest_empty_orbital": {"eV": 2.22, "percent_on_the_guest": 1}}}}, "DD-RSH-CAM": {"moments_and_shares": "Hirshfeld's and Voronoi's, in our DFT code", "nearest_atoms_of_the_replaced_atom_Å": {"As": [2.48, 2.49, 2.49, 2.49]}, "by_charge": {"-2": {"is_settled": false, "nearest_atoms_Å": {"As": [2.47, 2.48, 2.48, 2.51]}, "guest_off_its_site_Å": 0.04, "largest_move_of_a_host_atom_Å": 0.07, "the_cell's_moment_μB": 0, "highest_filled_orbital": {"eV": -0.04, "percent_on_the_guest": 2}, "lowest_empty_orbital": {"eV": 2.33, "percent_on_the_guest": 1}}}}}, "structure": {"host": {"relaxed_in": "r²SCAN", "relaxed_by": "our DFT code", "cell": {"a": 11.485}, "sites": [["Al", "16e", 0.13, 0.13, 0.13], ["Al", "16e", 0.6246, 0.6246, 0.6246], ["Sb", "4a", 0, 0, 0], ["As", "4b", 0.5, 0.5, 0.5], ["As", "24g", 0.5005, 0.25, 0.25]], "starting_structure": "an ordered model of a disordered alloy, made by putting other elements into a structure from the Materials Project or the Crystallography Open Database and relaxing it with the learned potential PET-OMat"}, "defect_in_r²SCAN": {"supercell_vectors_Å": [[0.0, 11.485, 0.0], [-11.485, 0.0, 0.0], [0.0, 0.0, 11.485]], "the_16_nearest_atoms_from_the_guest_by_charge_Å": {"-2": [["As", -1.41, -1.41, -1.48], ["As", 1.48, -1.41, 1.41], ["As", -1.41, 1.49, 1.41], ["As", 1.45, 1.45, -1.45], ["Al", -2.82, -2.81, -0.09], ["Al", 0.14, -2.88, 2.77], ["Al", -2.88, 0.15, 2.77], ["Al", -0.03, -2.82, -2.87], ["Al", -2.82, -0.02, -2.87], ["Al", 2.88, -0.02, 2.83], ["Al", 2.83, -2.88, 0.08], ["Al", -0.03, 2.89, 2.83], ["Al", -2.89, 2.84, 0.08], ["Al", 2.82, 0.13, -2.92], ["Al", 0.13, 2.82, -2.92], ["Al", 2.87, 2.88, -0.08]]}}}, "notes": {"on all the methods": ["Charges from 0 to −2 were calculated, in a supercell of 64 atoms whose images lie 11.5 Å apart. There, at one mean-value k-point, away from Γ, VASP relaxed 25 defect structures with PBEsol, and then, with r²SCAN, the best at each charge that the defect held. A relaxation stops, often at its first step in the second functional, once it is predicted to gain under 4 meV more in the first or 8 meV in the second (16 after its first step), and that gain is counted. One that runs out of steps may have up to 50 meV left. The size correction (after Kumagai and Oba) uses a static permittivity of 10.5. Of the structures in PBEsol, 4 began from random distortions on the reported site, at a charge of −2. Where PBEsol left other forms near the best there, the lowest few were relaxed in r²SCAN too. That stage found no clearly lower state that is counted. Each of two sites of Al had its own search through the charges. The numbers here are for the site Al2, on which the defect costs least in PBEsol at a charge of −2.", "The levels on the other site are only for information, and are from r²SCAN's energies in the first supercell, counted from HSE06's valence-band top. On Al1 it costs 0.01 eV more in mid-gap, and has (0/−1) unsettled at 0.04 eV; (−1/−2) at 1.11 eV.", "Only the nearest neighbours are listed, so longer bonds may be left out.", "An element's sites are numbered in the order in which the structure lists them.", "Every value leaves out spin–orbit coupling, which in r²SCAN narrows the host's gap by 0.13 eV (9%).", "The host was relaxed with its symmetry kept. On a coarser k-mesh that both codes took, VASP's gap with the supercell's PAW files differs from our DFT code's in HSE06 by +0.020 eV (+1.2%), and in DD-RSH-CAM by +0.085 eV (+4.8%). The conduction-band bottom is set by our DFT code's gap, so depths below it from VASP's cells would change by as much against VASP's own.", "DD-RSH-CAM's share of exact exchange comes from the electronic permittivity in r²SCAN, and wasn't made self-consistent. Fitted to the screening in the random-phase approximation on r²SCAN's bands, its inverse range is 1.18 Å⁻¹.", "The search can still miss a lower structure. In 91 settled defects of a random sample, twelve further random starting structures at each charge that they held lowered the least energy at some Fermi level by over 0.1 eV in 11, in r²SCAN's first supercell. The median of those falls was 0.4 eV (17% of the gap), and the largest 1.9 eV. Counting unstable charges too, 27 of 424 states fell by over 0.1 eV. This record's values include no such further random structures.", "To scale any error here, 0.1 eV is 6% of this crystal's gap in HSE06. The tests and other runs of ours that the methods' notes cite mostly used earlier builds of the programs."], "on r²SCAN": ["Aligned by the mean electrostatic potential, HSE06's valence-band top lies 0.25 eV below r²SCAN's, and its conduction-band bottom 0.03 eV above r²SCAN's, whose gap is 1.37 eV with the supercell's settings. Unless it is said below, a deep level stays put while those edges move, so its depth changes by that edge's shift.", "With r²SCAN, VASP also relaxed the states that are stable or nearly so in a larger supercell, of 128 atoms whose images lie 16.2 Å apart, and corrected them likewise. That changed their energies by +0.06 eV at −2. In that cell they and the perfect crystal were last relaxed with four k-points in place of one, which by itself changed their energies by up to 0.01 eV. The results include those changes, while the structures are the first cell's. Any other charge takes the change of the nearest one that was repeated. Counting from the valence-band top, the first cell alone gave (0/−1) not settled; (−1/−2) not settled.", "The level (−1/−2) isn't settled: at a charge of −1, no state was found that holds its hole, but with a calculated band mass of 0.63 free-electron masses that would be bound too tightly for a hydrogen-like model. It isn't known whether the defect can turn positive.", "At a charge of −2, it has 4 As at 2.48 to 2.51 Å, where Al had 4 As at 2.48 Å.", "These energies put the crystal 20 meV per atom above its competing phases of other formulas, which is within the functional's error, so it is taken as level with them, which narrows the chemical potentials' range or fixes them.", "These further numbers aren't settled. With a calculated band mass of 0.63 free-electron masses, a hydrogen-like model would bind the hole at a charge of −1 by roughly 0.31 eV, though it doesn't hold for so tight an orbit.", "Whether a charge more positive than −1 is stable isn't known, since that turns on an energy that this method can't give.", "These numbers aren't settled, and are only for information. With the Fermi level at the valence-band top, the formation energy came out at 3.13 eV or less at a charge of 0 and 3.21 eV or less at −1. A bound isn't a run's energy, but that of the next charge with a weakly bound carrier added.", "The chemical potentials rest on energies at 0 K in r²SCAN, by our DFT code, of the elements, the host and any competing phases, each relaxed within its symmetry and searched for lower magnetic states in small cells. Those phases were picked from lists of known and predicted crystals by earlier calculations and learned potentials' estimates, so one may have been missed. Unmeasured cells that seem to be only the host with a little of the guest weren't counted.", "The potentials depend on a compound of which our lists have no measured structure. If it isn't really so stable, the defect would usually cost less."], "on HSE06": ["Our DFT code then relaxed the perfect cell and two of the defect's structures in HSE06, on the same lattice. The perfect cell's atoms moved by up to 0.01 Å, which gained 0.00 eV, and the defect's structures were given the same moves beforehand. The valence-band top and the gap of 1.66 eV are HSE06's by our DFT code for the crystal's own cell, whose atoms were relaxed likewise, but on a k-mesh and with its symmetry kept. That widened the gap by 0.01 eV.", "A carrier is widely spread in the hybrid. In so small a cell such a hole's exchange with itself and the size correction tend to make its level too deep, and it may really be shallow.", "At each structure's end our DFT code searched for a lower electronic state, with the net spin free. The atoms were held in that search, so it can miss a state that is lower only once they have moved. For the states that count it found none more than 0.03 eV lower.", "With r²SCAN, VASP also relaxed the states that are stable or nearly so in a larger supercell, of 128 atoms whose images lie 16.2 Å apart, and corrected them likewise. That changed their energies by +0.06 eV at −2. In that cell they and the perfect crystal were last relaxed with four k-points in place of one, which by itself changed their energies by up to 0.01 eV. HSE06 wasn't run in that cell, and its energies at those charges are given the same changes. Any other charge takes the change of the nearest one that was repeated.", "As the Fermi level rises through the gap, the defect's charge goes from 0 to −1, then −2. (0/−1) isn't settled: at a charge of 0, a further hole may well be held like the one before it, but this method can't show by how much. (−1/−2) lies 0.42 eV above the valence-band top and 1.24 eV below the conduction-band bottom. It isn't known whether the defect can turn positive.", "Counting from the valence-band top, the study from r²SCAN's energies, in HSE06's gap of 1.65 eV on r²SCAN's structure, has (0/−1) not settled; (−1/−2) not settled. Not all of that study's levels are settled.", "At a charge of −2, it has 4 As at 2.48 to 2.51 Å, where Al had 4 As at 2.49 Å. At a charge of −1, with one unpaired electron, it has 4 As at 2.48 to 2.54 Å, where Al had 4 As at 2.49 Å.", "The defect's own relaxation in HSE06 gained 0.04 eV at −1 and 0.02 eV at −2. At a charge of −1 a carrier has a wide orbital, which in so small a cell gains up to 0.09 eV too much by exchange with itself, so it may be bound that much less.", "The following capture's numbers are only for information, and aren't settled, since a carrier has a wide orbital, which so small a cell confines. At a charge of −1 the defect can capture an electron from the conduction-band bottom, which frees 1.24 eV. The atoms then move, by 1.0 amu^½ Å in mass-weighted distance, and give 0.07 eV to phonons, so the emission peaks at 1.17 eV. They relax too little within the cell for the phonons' energy to be told from noise, but by a classical estimate the band is 0.15 eV wide at half its height at 300 K. As it came, that energy is 39 meV, for a Huang–Rhys factor of 1.9, which is only for information. The two states' parabolas cross 4.6 eV up, which is the classical barrier to capture without light. Any error in HSE06's gap passes into these energies."], "on DD-RSH-CAM": ["Our DFT code then relaxed the perfect cell and two of the defect's structures in DD-RSH-CAM, on the same lattice. The perfect cell's atoms moved by up to 0.01 Å, which gained 0.00 eV, and the defect's structures were given the same moves beforehand. The valence-band top and the gap of 1.78 eV are DD-RSH-CAM's by our DFT code for the crystal's own cell, whose atoms were relaxed likewise, but on a k-mesh and with its symmetry kept. That hardly changed the gap. DD-RSH-CAM's share of exact exchange falls from 100% at short range to 12% at long range, which is the inverse of the crystal's electronic permittivity, and is half way between at 0.4 Å.", "At each structure's end our DFT code searched for a lower electronic state, with the net spin free. The atoms were held in that search, so it can miss a state that is lower only once they have moved. For the states that count it found none more than 0.03 eV lower.", "With r²SCAN, VASP also relaxed the states that are stable or nearly so in a larger supercell, of 128 atoms whose images lie 16.2 Å apart, and corrected them likewise. That changed their energies by +0.06 eV at −2. In that cell they and the perfect crystal were last relaxed with four k-points in place of one, which by itself changed their energies by up to 0.01 eV. DD-RSH-CAM wasn't run in that cell, and its energies at those charges are given the same changes. Any other charge takes the change of the nearest one that was repeated.", "As the Fermi level rises through the gap, the defect's charge seems to go from 0 to −1, then −2. (0/−1) isn't settled: at a charge of 0, a further hole may well be held like the one before it, but this method can't show by how much. (−1/−2) isn't settled: at a charge of −1, no state was found that holds its hole, but with a calculated band mass of 0.63 free-electron masses that would be bound too tightly for a hydrogen-like model. It isn't known whether the defect can turn positive.", "Counting from the valence-band top, the study from r²SCAN's energies, in HSE06's gap of 1.7 eV, has (0/−1) not settled; (−1/−2) not settled. Not all of that study's levels are settled.", "At a charge of −2, it has 4 As at 2.47 to 2.51 Å, where Al had 4 As at 2.48 Å.", "In DD-RSH-CAM some of the charge is in a band at a charge of −1, so that state is left out.", "The defect's own relaxation in DD-RSH-CAM gained 0.02 eV at −2.", "These further numbers aren't settled. A state at a charge of −1 isn't counted, since some of the charge is in a band. If it is counted, then by DD-RSH-CAM's own states, at −1 and −2, (−1/−2) lies 0.50 eV above the valence-band top. The energy of so spread a hole depends on the cell. At its one k-point, the perfect crystal's highest filled level lies 0.19 eV below the valence-band top, and the hole gains up to 0.19 eV by exchange with itself."]}, "run_times": ["HSE06 single point, with a search for lower states, in our DFT code, 2 runs (64 atoms): 126 to 235 s each on 8 vCPUs (Intel Xeon).", "HSE06 relaxation, with a search for lower states, in our DFT code, 3 runs (64 atoms): 246 to 491 s each on 8 vCPUs (Intel Xeon).", "HSE06 band edges of the host in our DFT code (16 atoms): 17 s on 16 vCPUs (AMD EPYC).", "HSE06 relaxation of the host's own cell in our DFT code (16 atoms): 30 s on 8 vCPUs (AMD EPYC).", "HSE06 band edges of the host in our DFT code (16 atoms): 30 s on 8 vCPUs (AMD EPYC).", "DD-RSH-CAM single point, with a search for lower states, in our DFT code (64 atoms): 441 s on 8 vCPUs (Intel Xeon).", "DD-RSH-CAM relaxation, with a search for lower states, in our DFT code, 3 runs (64 atoms): 154 to 849 s each on 8 vCPUs (AMD EPYC, Intel Xeon).", "DD-RSH-CAM band edges of the host in our DFT code (16 atoms): 21 s on 16 vCPUs (AMD EPYC).", "DD-RSH-CAM relaxation of the host's own cell in our DFT code (16 atoms): 45 s on 8 vCPUs (AMD EPYC).", "HSE06 single point of a reference in our DFT code, 2 runs (1 atoms): 7 to 11 s each on 8 vCPUs (AMD EPYC).", "r²SCAN single point, with a search for lower states, in our DFT code, 2 runs (64 atoms): 94 to 133 s each on 8 vCPUs (Intel Xeon).", "r²SCAN single point of a reference in our DFT code, 2 runs (1 atoms): 2 to 3 s each on 8 vCPUs (AMD EPYC)."]}